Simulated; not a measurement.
{"formula": "Bi12GeO20", "space_group": "I23", "property": "lattice thermal conductivity", "of": {"temperature_K": 600}, "method": {"name": "the phonons' Boltzmann equation with three-phonon, four-phonon and isotope scattering, and wave-like tunnelling between branches, on forces from r²SCAN", "program": "The DFT code, phono3py 4.13 and FourPhonon 1.3, with our own scripts for the force constants", "known_error": "In our tests near 300 K, some in PBEsol, crystals that were too anharmonic for this method or had imaginary modes came out at 0.3 to 4 times the measured value."}, "notes": ["Wavevectors q are in the reciprocal axes of the conventional cell.", "The vibrations are calculated without spin–orbit coupling, which can shift them with such heavy atoms.", "The remaining notes are on the crystal's structure and ground state.", "With spin–orbit coupling a gap in r²SCAN is usually too narrow, so it needn't be nearer the real one than the gap without."], "caution": "Some of these results are doubtful; see the notes after them.", "values": {"conductivity_W_per_m_K": null}, "structure": {"cell": {"a": 10.191}, "sites": [["Bi", "24f", 0.0165, 0.1762, 0.6813], ["Ge", "2a", 0, 0, 0], ["O", "8c", 0.1004, 0.1004, 0.1004], ["O", "8c", 0.3049, 0.3049, 0.3049], ["O", "24f", 0.0127, 0.3663, 0.2514]], "relaxed_in": "r²SCAN", "starting_structure": "a measured one from the Crystallography Open Database"}, "ground_state": {"method": "r²SCAN", "program": "dft", "energy_above_hull_meV_per_atom": 0, "magnetic_order": "none"}, "notes_on_the_results": {"notes": ["The conductivity isn't settled, since at 600 K the calculated widths of its phonons are on average 13.7% of their frequencies, and we trust this perturbation theory only up to 8%. The fitted force constants give no imaginary phonon.", "The solution itself came to 0.83 W/(m K), as a mean over directions. That and the figures below may be far off, and count as no values. In our tests, crystals that were too anharmonic mostly came out at 0.4 to 0.9 times their measured conductivities, but CuI at 4 times. The force constants were fitted to the forces in 44 randomly displaced supercells, with Born charges found by perturbation theory with r²SCAN.", "The heat capacity is 2.46 MJ/(m³ K). In displacements as large as classical thermal motion's, the cubic forces are 22% of the harmonic ones. The strongest bonds set that figure, which says little of a loosely held atom. Over all the modes, most of which carry little heat, the phonons' widths are on average 13.7% of their frequencies. Four-phonon collisions make 30% of the scattering of those that carry the heat.", "Half of the heat is carried by phonons below 30 cm⁻¹, and nine tenths below 293, in a spectrum that reaches 709 and whose widest gap runs from 390 to 437. Half is carried by free paths of over 5.7 nm, in modes that hold 0.36% of the heat capacity. Half is carried by phonons that are faster than 1.6 km/s, and half by those that live longer than 2.6 ps. These medians follow whichever modes still carry the heat, so more scattering can raise them.", "By frequency, in steps of 100 cm⁻¹ from zero, the shares of the heat are 78, 7, 6, 3, 1 and 3%, with 2% above 600. By branch, counted from the lowest at each wavevector, the first 6 carry 21, 28, 18, 1, 1 and 2%, and the other 93 together 31%.", "These are the 8 modes with the largest shares of the heat on this mesh of 125 wavevectors, each with its number of equivalent wavevectors, its frequency, speed and lifetime, and their joint share: branch 2 at q = (1/5, 1/5, 0), ×12, 21 cm⁻¹, 2.0 km/s, 6.5 ps, 17.7%; branch 3 at q = (1/5, 1/5, 0), ×12, 30 cm⁻¹, 2.9 km/s, 2.9 ps, 16.6%; branch 1 at q = (1/5, 1/5, 0), ×12, 16 cm⁻¹, 1.6 km/s, 7.7 ps, 14.0%; branch 2 at q = (2/5, 1/5, 1/5), ×24, 30 cm⁻¹, 1.4 km/s, 2.5 ps, 5.2%; branch 1 at q = (2/5, 1/5, 1/5), ×24, 27 cm⁻¹, 1.3 km/s, 2.2 ps, 3.5%; branch 2 at q = (2/5, 0, 0), ×6, 22 cm⁻¹, 1.5 km/s, 4.8 ps, 3.2%; branch 1 at q = (2/5, 0, 0), ×6, 21 cm⁻¹, 1.2 km/s, 3.4 ps, 1.5%; branch 6 at q = (2/5, 0, 0), ×6, 46 cm⁻¹, 1.9 km/s, 1.5 ps, 1.5%. The modes nearest Γ also stand for the longer waves that the mesh misses, so their shares, and those of the lowest frequencies, depend on the mesh. The four-phonon rates are sampled at random, so the lifetime and share of a mode that is scattered mostly that way can be far off.", "It would be 12% higher without four-phonon scattering, the same with one isotope of each element, and the same by relaxation times. Tunnelling between modes gives 76% of it, or 0.63 W/(m K), which is left out of the shares of the heat above. Our own correction for the longest sound waves, which phono3py's mesh samples poorly, gives 5% of the conductivity. In grains of 100 nm, whose walls scatter every phonon, it is 0.82 W/(m K), or 99% as much. Of the heat in those grains, tunnelling aside, half is carried below 30 cm⁻¹ and nine tenths below 306, and the lowest three branches carry 63%. Tunnelling isn't calculated again for the mean values without four-phonon scattering, with one isotope of each element and in grains, but is held at 0.63 W/(m K).", "By the fitted force constants, the lowest optical mode at Γ is 45 cm⁻¹, with 95% of its kinetic energy on Bi; and the lowest mode of the waves that double the cell, at H, is 26 cm⁻¹, with 94% of its kinetic energy on Bi. Under 40 cm⁻¹ the fit can be off by tens of cm⁻¹, and can hide a weak instability.", "At 600 K its phonons are strongly damped. Heat then also shifts their frequencies, which is left out, and can change the value by a third or more.", "A separate calculation of its harmonic spectrum, by frozen waves, found no imaginary mode at its own wavevectors.", "The remaining notes are on the crystal's structure and ground state.", "The ground state's band edges weren't searched for again with spin–orbit coupling, so its gap with that may be too wide.", "Without spin–orbit coupling, a wide gap in r²SCAN of an oxide of Bi is typically within about 10% of the measured edge of absorption."]}, "run_times": {"this_property": ["Drawing of randomly displaced supercells: 3 s on 4 vCPUs (AMD EPYC).", "r²SCAN single point, 48 runs: from 14 s (99 atoms, 2 k-points) to 67 s (165 atoms, 4 k-points) on 16 vCPUs (AMD EPYC), summing to 24 min.", "r²SCAN DFPT permittivity and Born charges with their ground state (33 atoms, 3×3×3 k-mesh, further k-points of its own for the field's response): 5 s on one H100 GPU.", "phono3py and FourPhonon, phonon Boltzmann transport with three-phonon scattering and randomly sampled four-phonon processes, after a fit of force constants to given forces (33 atoms, 125 three-phonon q-points): 2.3 min on 16 vCPUs (AMD EPYC).", "Together these used 7.0 vCPU-hours and 5 s of an H100."]}}